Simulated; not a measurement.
{"material": "amorphous Sn₇₇Ga₁₂In₁₁ oxide", "family": "amorphous oxide semiconductors", "design": {"base": "Sn", "second": "In", "second_percent": 11, "third": "Ga", "third_percent": 12, "fourth": null, "fourth_percent": 0}, "nominal_atomic_percent": {"Ga": 4.16, "In": 3.81, "O": 65.34, "Sn": 26.69}, "method": "One cell of this glass, which learned potentials quenched from the melt and DFT then relaxed. One cell's values scatter about the glass's. Springs kept the hot anions from pairing. So fast a quench leaves more disorder than a real glass has, and the composition may really crystallise or unmix. VASP then calculated the cells in r²SCAN+rVV10 at one k-point, without spin. A cell counts as relaxed if no force is over 0.15 eV/Å. A learned potential proposes how the ions follow a strain or a field, and directions in which it slides are pinned. That can leave one cell's modulus a fifth too high. The moduli are Voigt's averages, an upper bound. Neighbours are counted within 1.32 times the cation's usual distance to its three nearest anions, and their means are over the cations. The mean bond length averages each kind of bond's median. The formation energy is from the elements' crystals and molecules, whose runs had their own cutoff and k-meshes, with no correction. The electrons' responses are plain r²SCAN's. ε∞ is from our DFT code, by perturbation theory on a 3×3×3 mesh, with the cells as VASP had relaxed them. The ions' part of κ is VASP's, with Born charges from a finite field at one k-point. The spectrum is VASP's, of independent electrons on a 3×3×3 mesh, with the empty bands raised by HSE06's shift. Tauc's line is fitted where α is 30,000 to 200,000 per cm, and no gap is given where it ends well below the cells' lowest transitions. The index is at 633 nm, from our DFT code's ε∞, with that spectrum's dispersion.", "check_against_measurements": {"summary": "Against measurements on dense films and bulk glasses of oxides and oxynitrides, this method's mean error, and its root-mean-square error in a change, were: density 1% low and 5% (45 cases); Young's modulus 18% low and 21% (29 cases); index 1% high and 3% (34 cases); dielectric constant κ 3% low and 37% (76 cases); Tauc gap 13% low and 23% (31 cases, and 1 with no value). Over amorphous materials of all sorts, they were 1% high and 2% for 50 bond lengths, and 1% high and 13% for 53 coordination numbers. No formation energy or thermal conductivity was compared. Those cases had ε∞ from VASP's finite field at one k-point, so the index and κ with our DFT code's ε∞ haven't been compared with measurements.", "properties": {"density": {"bar": "met", "least_change_taken_as_resolved": "12%"}, "Young's modulus": {"bar": "missed, with an error in a change of 21% (23% among films), against a bar of 11% and 64% for predicting no change", "least_change_taken_as_resolved": "26%"}, "refractive index": {"bar": "missed, with an error in a change of 4.1% among films, against a bar of 3.5% and 19% for predicting no change", "least_change_taken_as_resolved": "7%"}, "dielectric constant κ": {"bar": "missed, with an error in a change of 37% (45% among films), against a bar of 15% and 90% for predicting no change", "least_change_taken_as_resolved": "57%"}, "mean bond length": {"bar": "missed, with an error in a change of 2.7% among films, against a bar of 2% and 22% for predicting no change", "least_change_taken_as_resolved": "4%"}, "mean coordination number": {"bar": "missed, with an error in a change of 13% (15% among films), against a bar of 10% and 69% for predicting no change", "least_change_taken_as_resolved": "17%"}}}, "atoms_in_the_cell": {"Ga": 4, "In": 4, "O": 66, "Sn": 27}, "density_g_per_cm3": 6.484, "youngs_modulus_gpa": 125.583, "mean_coordination": 5.714, "mean_bond_length_angstrom": 2.062, "formation_energy_ev_per_atom": -1.749, "static_dielectric_constant": 13.843, "refractive_index": 2.148, "tauc_gap_ev": 2.073, "bulk_modulus_gpa": 108.444, "shear_modulus_gpa": 48.043, "electronic_dielectric_constant": 4.367, "hse06_gap_between_levels_at_gamma_ev": 1.64, "failures": [], "structure_from_the_learned_potential": {"cubic_cell_side_angstrom": 10.861, "positions_angstrom": {"Ga": [[3.587, 10.117, 1.058], [3.026, 2.3, 1.187], [2.843, 8.115, 7.851], [6.032, 8.774, 9.372]], "In": [[0.827, 9.705, 10.132], [7.488, 2.168, 3.049], [9.609, 4.164, 5.76], [2.315, 6.96, 5.048]], "O": [[2.752, 3.9, 0.176], [8.369, 6.178, 9.821], [2.447, 0.159, 10.425], [6.255, 10.01, 6.819], [7.956, 1.024, 7.837], [3.533, 6.209, 1.974], [9.759, 6.413, 6.679], [3.535, 0.78, 2.183], [2.854, 1.595, 7.943], [6.542, 8.62, 4.293], [3.847, 10.7, 4.872], [0.976, 0.917, 5.882], [4.872, 10.381, 10.605], [0.9, 3.177, 8.943], [0.824, 5.394, 1.39], [10.587, 7.701, 1.639], [0.039, 10.685, 8.404], [0.814, 2.326, 1.1], [3.356, 4.265, 8.24], [4.367, 8.89, 8.665], [6.589, 7.821, 10.858], [5.243, 1.206, 8.587], [8.654, 5.966, 1.539], [0.008, 2.953, 4.185], [8.714, 8.649, 7.613], [4.866, 8.895, 1.928], [0.917, 5.635, 4.133], [0.7, 10.66, 3.798], [5.572, 3.089, 3.297], [5.97, 4.999, 0.535], [9.653, 8.914, 10.114], [9.626, 3.895, 10.174], [2.19, 8.586, 3.772], [9.372, 1.139, 10.072], [0.852, 8.594, 5.956], [2.462, 9.923, 7.429], [4.716, 2.452, 0.195], [2.985, 3.298, 2.882], [5.726, 3.94, 8.431], [7.171, 10.2, 9.73], [0.997, 5.668, 9.755], [5.983, 6.143, 2.938], [5.683, 1.995, 5.91], [2.072, 6.605, 7.131], [3.279, 2.668, 5.479], [6.358, 0.498, 3.972], [3.451, 5.2, 4.767], [7.282, 2.787, 10.102], [10.009, 2.377, 7.148], [8.839, 5.161, 3.989], [9.549, 7.714, 4.089], [9.179, 0.783, 2.872], [2.217, 8.722, 1.089], [0.064, 10.461, 1.082], [9.08, 10.41, 5.532], [8.379, 2.152, 5.032], [3.881, 8.003, 6.079], [7.101, 6.648, 5.815], [8.294, 4.346, 7.472], [4.004, 6.386, 10.331], [8.669, 3.092, 1.63], [6.887, 0.628, 1.441], [0.884, 4.133, 6.336], [7.869, 8.427, 2.159], [6.362, 7.419, 8.083], [1.869, 8.054, 9.51]], "Sn": [[5.818, 8.219, 6.206], [7.941, 4.477, 0.287], [1.541, 4.942, 7.985], [0.871, 1.557, 7.748], [4.441, 1.558, 4.186], [7.637, 6.92, 3.86], [8.075, 6.367, 7.794], [0.699, 3.944, 10.811], [3.695, 10.811, 8.825], [7.227, 0.639, 5.984], [0.754, 9.196, 2.486], [8.915, 10.323, 8.787], [9.795, 8.394, 5.976], [2.064, 10.1, 5.357], [5.229, 6.953, 1.135], [2.131, 6.755, 0.26], [1.827, 3.784, 4.566], [10.344, 6.0, 2.821], [8.74, 2.734, 8.673], [10.183, 1.064, 4.639], [6.155, 1.102, 10.451], [8.661, 7.692, 0.417], [4.48, 2.762, 7.33], [9.907, 1.359, 1.123], [4.447, 4.768, 3.121], [6.516, 9.836, 2.617], [4.526, 4.302, 10.007]]}}, "structure_relaxed_by_dft": {"cubic_cell_side_angstrom": 10.859, "positions_angstrom": {"Ga": [[3.603, 10.117, 1.073], [2.996, 2.288, 1.163], [2.846, 8.105, 7.857], [6.032, 8.785, 9.386]], "In": [[0.836, 9.716, 10.126], [7.481, 2.179, 3.044], [9.605, 4.154, 5.762], [2.337, 6.958, 5.038]], "O": [[2.748, 3.927, 0.163], [8.366, 6.178, 9.825], [2.458, 0.191, 10.429], [6.248, 10.013, 6.823], [7.951, 1.025, 7.839], [3.516, 6.209, 1.973], [9.76, 6.399, 6.7], [3.546, 0.785, 2.204], [2.86, 1.597, 7.915], [6.549, 8.605, 4.296], [3.848, 10.693, 4.896], [0.963, 0.921, 5.879], [4.882, 10.376, 10.608], [0.905, 3.175, 8.944], [0.798, 5.373, 1.397], [10.611, 7.689, 1.648], [0.042, 10.697, 8.405], [0.832, 2.308, 1.077], [3.347, 4.284, 8.219], [4.359, 8.89, 8.681], [6.594, 7.822, 0.015], [5.247, 1.21, 8.583], [8.64, 5.974, 1.551], [0.007, 2.947, 4.167], [8.709, 8.652, 7.614], [4.882, 8.89, 1.943], [0.912, 5.638, 4.143], [0.713, 10.671, 3.782], [5.56, 3.08, 3.286], [5.964, 4.998, 0.539], [9.659, 8.916, 10.115], [9.623, 3.899, 10.163], [2.214, 8.59, 3.77], [9.37, 1.139, 10.074], [0.843, 8.595, 5.93], [2.454, 9.918, 7.427], [4.694, 2.445, 0.186], [2.95, 3.32, 2.846], [5.731, 3.947, 8.425], [7.184, 10.204, 9.741], [0.988, 5.675, 9.754], [5.974, 6.136, 2.938], [5.678, 1.991, 5.91], [2.051, 6.608, 7.118], [3.277, 2.659, 5.45], [6.361, 0.493, 3.979], [3.462, 5.195, 4.754], [7.276, 2.795, 10.113], [9.996, 2.383, 7.152], [8.832, 5.136, 3.989], [9.531, 7.686, 4.1], [9.164, 0.771, 2.868], [2.242, 8.724, 1.091], [0.082, 10.457, 1.085], [9.075, 10.403, 5.525], [8.377, 2.157, 5.028], [3.893, 7.986, 6.092], [7.092, 6.624, 5.821], [8.276, 4.339, 7.473], [4.005, 6.399, 10.323], [8.685, 3.101, 1.635], [6.883, 0.636, 1.444], [0.89, 4.102, 6.332], [7.907, 8.454, 2.159], [6.362, 7.422, 8.093], [1.859, 8.05, 9.513]], "Sn": [[5.825, 8.218, 6.211], [7.944, 4.482, 0.292], [1.523, 4.948, 7.978], [0.87, 1.57, 7.74], [4.441, 1.541, 4.177], [7.628, 6.893, 3.869], [8.06, 6.352, 7.797], [0.693, 3.946, 10.804], [3.694, 10.818, 8.817], [7.23, 0.642, 5.986], [0.777, 9.192, 2.487], [8.918, 10.323, 8.785], [9.79, 8.38, 5.981], [2.054, 10.107, 5.36], [5.222, 6.953, 1.136], [2.127, 6.749, 0.259], [1.824, 3.783, 4.552], [10.336, 5.992, 2.828], [8.726, 2.734, 8.676], [10.177, 1.063, 4.631], [6.154, 1.109, 10.45], [8.659, 7.697, 0.419], [4.481, 2.772, 7.325], [9.912, 1.35, 1.125], [4.434, 4.752, 3.095], [6.538, 9.833, 2.625], [4.523, 4.307, 9.995]]}}, "run_times": ["r²SCAN response to a field in our DFT code, 4 runs (101 atoms): 27 to 46 s each on one H100."]}